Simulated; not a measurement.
{"formula": "Y2Ti2O7", "space_group": "Fd-3m", "property": "relaxed structure and formation energy", "method": {"name": "r²SCAN", "program": "dft", "known_error": "On oxides and halides in our tests, it missed measured formation enthalpies by 0.07 eV per atom and volumes by 1% on average. Its competing phases and elements may have used one too. Put on one zero, their energies agreed within 0.13 meV per atom in nine of ten, but about one magnetic run in fifty ended in another state."}, "notes": ["A learned potential took the relaxation's first steps, and DFT finished it. No distortion of lower symmetry was looked for, except any that an order of spins or orbitals brings, so the crystal may be unstable against one.", "The hull is built from a list of measured and predicted phases of these elements, in the same method. Most of those were relaxed by a learned potential and then loosely by DFT, which in a few left the potential's cell as it was.", "In our tests the cohesive energies of 22 transition metals missed by 0.4 eV per atom on average, and a compound carries its elements' errors in proportion.", "A label such as O1 counts that element's sites, in the structure's order.", "The formation energy is relative to hcp Y (ferromagnetic in r²SCAN, unlike the real metal; the moments lower that metal by about 40 meV per Y atom), ω-Ti (lower in r²SCAN than its usual form) and O₂ molecules.", "A real form can lie above another if it is made at high pressure or temperature. DFT can also misrank two forms, as r²SCAN puts rutile above anatase, and hcp Co above bcc.", "In a wide-gap oxide of Ti, V, Nb, Ta, Mo or W, the gap in r²SCAN is typically 0 to 15% below the measured edge of absorption, by our tests."], "structure": {"origin_choice": 2, "cell": {"a": 10.095}, "sites": [["Y", "16c", 0, 0, 0], ["Ti", "16d", 0.5, 0.5, 0.5], ["O", "8a", 0.125, 0.125, 0.125], ["O", "48f", 0.4204, 0.125, 0.125]], "relaxed_in": "r²SCAN", "before_relaxation": {"source": "a measured one from the Crystallography Open Database", "space_group": "Fd-3m", "origin_choice": 2, "cell": {"a": 10.099}, "sites": [["Y", "16c", 0, 0, 0], ["Ti", "16d", 0.5, 0.5, 0.5], ["O", "8a", 0.125, 0.125, 0.125], ["O", "48f", 0.4247, 0.125, 0.125]]}}, "values": {"formation_energy_eV_per_atom": -3.646, "energy_above_hull_meV_per_atom": 9, "cohesive_energy_eV_per_atom": 7.05, "band_gap_eV": 3.28, "gap_is_direct": false, "least_direct_gap_eV": 3.3, "density_g_per_cm3": 4.98, "volume_Å3_per_atom": 11.69, "magnetic_order": "none", "dimensions_of_bonding": 3, "is_polar": false, "nearest_neighbours_Å": {"Ti–O": 1.96, "Y–O": 2.19}, "neighbours": {"Y": "8 O (2 at 2.19 and 6 at 2.48 Å, the nearest two 180° apart)", "Ti": "6 O at 1.96 Å [TiO₆ octahedron, angles 83 to 97°]", "O1": "4 Y at 2.19 Å", "O2": "2 Ti at 1.96 Å (132° apart) and 2 Y at 2.48 Å"}, "shortest_distances_of_other_pairs_Å": {"Y–Y": 3.57, "Y–Ti": 3.57, "Ti–Ti": 3.57}, "lowest_mixture_of_other_formulas": [{"formula": "Y2Ti4O11", "space_group": "C2/c", "share_of_atoms": 0.515, "formation_energy_eV_per_atom": -3.535, "structure_is_by_analogy": true}, {"formula": "Y2TiO5", "space_group": "Pnma", "share_of_atoms": 0.485, "formation_energy_eV_per_atom": -3.742, "structure_is_from": "the Materials Project"}], "energy_above_that_mixture_meV_per_atom": -11}, "measured": ["Measured at 293 K: a = 10.099 Å (Chtoun et al., European Journal of Solid State and Inorganic Chemistry 34, 553, 1997; COD 4030878). The relaxed volume is 0.1% smaller. In the measured cell, the relaxed fractional coordinates put every atom within 0.05 Å of its measured place.", "The measured enthalpy of formation is −3.65 eV per atom, at 298 K, taken here to be of the form with space group Fd-3m (quoted by Guskov et al., 2026).", "The measured standard entropy is 19.2 J/(K·mol of atoms), at 298.15 K, from the integrated heat capacity (Johnson et al., Journal of Solid State Chemistry, 2009).", "The measured thermal conductivity of the lattice is 2.8 W/(m K), at room temperature, on a single crystal (Johnson et al., Journal of Solid State Chemistry, 2009).", "The measured isotropic chemical shift of its Y atoms is 65 ppm, relative to aqueous Y³⁺ (quoted by Moran et al., Journal of the American Chemical Society, 2019).", "The measured elastic constant C₄₄ is 97.2 GPa, at room temperature, by resonant ultrasound spectroscopy, on a single crystal (Luan, thesis, 2011).", "A measured enthalpy of formation is usually for about 298 K, and from the elements in their standard states. It includes zero-point motion and the heat that the compound and its elements take up from 0 K, which a calculated formation energy leaves out.", "Measured: density 5030 kg/m³.", "Measured: density 5.03 g/cm³ (pyrochlore, directly measured density).", "Measured: formation enthalpy -3874 kJ/mol (298 K).", "Measured: volume 11.70 Å³/atom (293 K, diffraction)."], "notes_on_the_results": {"notes": ["Through its 8 O, Y shares edges with 6 Y and 6 Ti. Through its 6 O, Ti shares edges with 6 Y, and corners with 6 Ti (Ti–O–Ti 132°).", "The crystal lies 9 meV per atom above another structure of this formula, one built by analogy with a form of Nd₂Ti₂O₇, in space group P2_1. That structure has a formation energy of −3.655 eV per atom and 11.7 Å³ per atom, and is listed with 44 atoms in its primitive cell. On its own mesh of k-points, that structure's gap is 3.5 eV in r²SCAN.", "The relaxed crystal is itself among the listed phases, one from the Materials Project, and the Materials Project or the COD lists a sample in its space group.", "No moments survive from a start with parallel spins.", "The band gap is indirect, from X to Γ. The least direct gap lies at Γ."]}, "run_times": {"relaxation_and_ground_state": ["r²SCAN single point, 2 runs (22 atoms): 9 s (6×6×6 k-mesh) and 23 s (4×4×4 k-mesh, spin-polarised) on 4 vCPUs (Intel Xeon).", "r²SCAN relaxation (22 atoms, 4×4×4 k-mesh, 5 steps): 10 s on 4 vCPUs (Intel Xeon 6975P-C).", "r²SCAN single point with band energies, 2 runs (22 atoms, 4×4×4 k-mesh): 8 s (bands at 5 k-points) and 22 s (bands at 20 k-points) on 4 vCPUs (Intel Xeon).", "Together these used 4.8 vCPU-minutes."]}}